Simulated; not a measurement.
{"formula": "MgIn2O4", "space_group": "Fd-3m", "property": "infrared spectrum", "method": {"name": "r²SCAN, from the harmonic vibrations at Γ and the Born charges", "program": "dft", "known_error": "In our tests of r²SCAN on 200 measured infrared and Raman lines of 41 crystals, half of the frequencies were within 1.6% and nine in ten within 7%, soft ones worst, but no intensity was compared with a measurement."}, "notes": ["By symmetry, the optical modes are A1g + Eg + 3T2g, seen in Raman spectra alone; 4T1u, seen in infrared spectra alone; and 2A2u + 2Eu + T1g + 2T2u, seen in neither.", "Only a few kinds of bond are examined in naming a mode's motion, so it may also stretch others.", "The lines are at their harmonic, transverse frequencies. Stability away from Γ wasn't calculated. Intensities are areas, averaged over directions and for a mole of the formula as it's written. A relative one has the largest as 100, and is null where symmetry forbids the line. Only the main shares of the kinetic energy are given.", "The remaining notes are on the crystal's structure and ground state.", "The gap in r²SCAN is typically 20 to 30% too narrow, by our tests."], "caution": "The crystal's structure or ground state is in some doubt; see the notes after the results.", "structure": {"origin_choice": 2, "cell": {"a": 8.944}, "sites": [["Mg", "8a", 0.125, 0.125, 0.125], ["In", "16d", 0.5, 0.5, 0.5], ["O", "32e", 0.2561, 0.2561, 0.2561]], "relaxed_in": "r²SCAN", "starting_structure": "a calculated one from the Alexandria database"}, "values": {"infrared_active_lines": 4, "strongest_line_cm-1": 366, "its_intensity_km_per_mol": 3244, "total_intensity_km_per_mol": 4104, "highest_polar_longitudinal_frequency_cm-1": 615, "lines": [{"frequency_cm-1": 86, "symmetry": "T2u", "relative_intensity": null, "raman_active": false, "kinetic_energy": "In 93%"}, {"frequency_cm-1": 170, "symmetry": "Eu", "relative_intensity": null, "raman_active": false, "kinetic_energy": "In 98%"}, {"frequency_cm-1": 179, "symmetry": "T1u", "relative_intensity": 0, "raman_active": false, "kinetic_energy": "In 73%, Mg 16%"}, {"frequency_cm-1": 280, "symmetry": "T2g", "relative_intensity": null, "raman_active": true, "kinetic_energy": "Mg 74%, O 26%"}, {"frequency_cm-1": 303, "symmetry": "A2u", "relative_intensity": null, "raman_active": false, "kinetic_energy": "In 98%"}, {"frequency_cm-1": 321, "symmetry": "T1g", "relative_intensity": null, "raman_active": false, "kinetic_energy": "O 100%"}, {"frequency_cm-1": 327, "symmetry": "T1u", "relative_intensity": 0, "raman_active": false, "kinetic_energy": "Mg 61%, In 33%"}, {"frequency_cm-1": 330, "symmetry": "Eg", "relative_intensity": null, "raman_active": true, "kinetic_energy": "O 100%"}, {"frequency_cm-1": 366, "symmetry": "T1u", "relative_intensity": 100, "raman_active": false, "kinetic_energy": "O 77%"}, {"frequency_cm-1": 396, "symmetry": "T2u", "relative_intensity": null, "raman_active": false, "kinetic_energy": "O 93%"}, {"frequency_cm-1": 446, "symmetry": "T2g", "relative_intensity": null, "raman_active": true, "kinetic_energy": "O 75%, Mg 25%", "motion": "stretches Mg–O"}, {"frequency_cm-1": 481, "symmetry": "Eu", "relative_intensity": null, "raman_active": false, "kinetic_energy": "O 98%"}, {"frequency_cm-1": 491, "symmetry": "T1u", "relative_intensity": 26, "raman_active": false, "kinetic_energy": "O 86%", "motion": "stretches Mg–O"}, {"frequency_cm-1": 529, "symmetry": "T2g", "relative_intensity": null, "raman_active": true, "kinetic_energy": "O 100%"}, {"frequency_cm-1": 566, "symmetry": "A2u", "relative_intensity": null, "raman_active": false, "kinetic_energy": "O 98%", "motion": "stretches Mg–O"}, {"frequency_cm-1": 596, "symmetry": "A1g", "relative_intensity": null, "raman_active": true, "kinetic_energy": "O 100%", "motion": "stretches Mg–O"}]}, "ground_state": {"method": "r²SCAN", "program": "dft", "energy_above_hull_meV_per_atom": 39, "magnetic_order": "none"}, "notes_on_the_results": {"notes": ["The Born charges, as means over directions and each element's atoms, are 2.19 for Mg, 2.99 for In and −2.04 for O. A line's dipole needn't follow from the mean Born charges, since their principal values run from 2.59 to 3.79 for In. A flat surface's strongest phonon polariton, at which the permittivity is −1, lies at 581 cm⁻¹, and most of its motion is that of lines of higher frequency than the one at 366 cm⁻¹.", "The remaining notes are on the crystal's structure and ground state.", "Another structure of this formula, one from the Materials Project in space group Imma, lies 6 meV per atom below the crystal."]}, "run_times": {"this_property": ["r²SCAN DFPT Γ-point phonons, permittivity and Born charges with their ground state (14 atoms, 5×5×5 k-mesh, further k-points of its own for the field's response): 24 s on 16 vCPUs (AMD EPYC)."]}}